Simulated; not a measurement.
{"formula": "KY(NH2)4", "space_group": "C2/c", "property": "elastic stiffness", "method": {"name": "r²SCAN, from the stresses under small strains with the atoms relaxed, at 0 K", "program": "dft", "known_error": "In our tests of r²SCAN on semiconductors and insulators without moments, the bulk modulus was typically 6% from the measured one (167 crystals), and the shear modulus 4%, mostly too high (57)."}, "notes": ["The remaining notes are on the crystal's structure and ground state.", "The gap in r²SCAN is typically 20 to 30% too narrow, by our tests."], "caution": "Some of these results are doubtful; see the notes after them.", "values": {"bulk_modulus_GPa": null, "shear_modulus_GPa": null, "young_modulus_GPa": null, "poisson_ratio": null, "elastically_stable": null, "elastic_constants_GPa": null, "density_g_per_cm3": 2.08}, "structure": {"cell": {"a": 7.233, "b": 16.556, "c": 5.931, "beta": 120.32}, "sites": [["K", "4e", 0, 0.1945, 0.25], ["Y", "4e", 0, 0.434, 0.25], ["N", "8f", 0.2137, 0.4544, 0.7115], ["N", "8f", 0.2115, 0.3349, 0.2036], ["H", "8f", 0.1355, 0.0224, 0.2051], ["H", "8f", 0.1406, 0.1483, 0.7607], ["H", "8f", 0.1488, 0.3059, 0.0282], ["H", "8f", 0.216, 0.416, 0.8477]], "relaxed_in": "r²SCAN", "starting_structure": "a calculated one from the Materials Project"}, "ground_state": {"method": "r²SCAN", "program": "dft", "energy_above_hull_meV_per_atom": 0, "magnetic_order": "none"}, "notes_on_the_results": {"notes": ["A strain of about 1% moves atoms by up to 0.28 Å, too far for the stresses to be taken as linear in it, so there are no reliable elastic constants. The crystal is very soft along that motion, or unstable. Atoms of the site H2, counting that element's sites in the structure's order, move furthest, one of them roughly along [01−1], under the strain ε₅ = +1.5%, ε₆ = −1.5% (x along a and y in the plane of a and b).", "A linear fit to the stresses all the same gives, in GPa, C₁₁ = 31.7, C₁₂ = 11.1, C₁₃ = 5.2, C₂₂ = 36.0, C₂₃ = 9.6, C₃₃ = 38.3, C₄₄ = 12.1, C₅₅ = 8.6, C₆₆ = −10.5, C₁₅ = 0.6, C₂₅ = 0.3, C₃₅ = −1.9, C₄₆ = −1.9 (atoms relaxed under strains of about 1%, x along a and y in the plane of a and b). By those the crystal would be mechanically unstable, but such a fit can't show that it is. These numbers may be far off, and don't count as results."]}, "run_times": {"this_property": ["r²SCAN relaxation in a fixed cell for the elastic constants, 8 runs (28 atoms, 63 k-points): from 13 s (6 steps) to 27 s (10 steps) on 16 vCPUs (AMD EPYC), summing to 2.4 min."]}}